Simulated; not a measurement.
{"formula": "Y12Pd5In", "space_group": "Immm", "property": "Bader charges", "method": {"name": "r²SCAN, with Bader's analysis of the density", "program": "our DFT code", "known_error": "In our tests on over 100 crystals, our DFT code's and VASP's mean charges of an element differed by 0.01 e in the median, and by about 0.3 e at most, in perchlorates, where our DFT code's match a calculation with all the electrons."}, "notes": ["Sites are numbered by element in the order of the structure's list, and are given only where an element's atoms differ by 0.05 e or more.", "A Bader charge is not an oxidation state: in a salt it's usually smaller, and in an alloy it also counts how the atoms share the space.", "Our own script averages the atoms' charges, and gives any maximum of the density on a bond between two like atoms of a non-metal or metalloid to those atoms.", "Electrons between the atoms, as in an electride, count as an atom's unless the density has a maximum there."], "values": {"mean_charges_e": {"Y": 1.16, "Pd": -2.27, "In": -2.57}, "charges_of_unlike_sites_e": {"Y1": 0.89, "Y2": 1.26, "Y3": 1.34, "Pd1": -2.56, "Pd2": -2.14, "Pd3": -2.26}, "mean_basin_volumes_Å3": {"Y": 21.9, "Pd": 33.3, "In": 47.9}}, "structure": {"cell": {"a": 9.509, "b": 9.79, "c": 10.245}, "sites": [["Y", "8l", 0, 0.1899, 0.2218], ["Y", "8m", 0.3005, 0, 0.3271], ["Y", "8n", 0.292, 0.1816, 0], ["Pd", "2a", 0, 0, 0], ["Pd", "4g", 0, 0.3512, 0], ["Pd", "4j", 0.5, 0, 0.1341], ["In", "2c", 0.5, 0.5, 0]], "relaxed_in": "r²SCAN", "starting_structure": "a calculated one from the Alexandria database"}, "ground_state": {"method": "r²SCAN", "program": "our DFT code", "energy_above_hull_meV_per_atom": 4, "magnetic_order": "none"}, "run_times": {"this_property": ["Our DFT code, r²SCAN single point with Bader charges (18 atoms, 192 k-points): 33 s on 16 vCPUs (Intel Xeon)."]}}